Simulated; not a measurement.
{"formula": "K2MgH4", "space_group": "I4/mmm", "property": "point defect", "of": {"defect": "Al on Mg's site"}, "method": {"name": "r²SCAN supercell at one k-point, searched from several starting structures in PBEsol, corrected for its size, and set against HSE06's band edges", "program": "VASP 6.6.1, with our DFT code for the band edges and the permittivity, and pydefect 0.10.1 for the correction"}, "notes": ["Charges from +1 to −1 were calculated, in a supercell of 63 atoms whose images lie 10.9 Å apart. There, at one mean-value k-point, away from Γ, VASP relaxed ten defect structures with PBEsol, and then, with r²SCAN, the best at each charge that the defect held. A relaxation stops, often at its first step in the second functional, once it is predicted to gain under 4 meV more in the first or 8 meV in the second, and that gain is counted. One that runs out of steps may have up to 50 meV left. The size correction (after Kumagai and Oba) uses a static permittivity of 6.4 to 7.6 by axis.", "The remaining notes are on the crystal's structure and ground state.", "The gap in r²SCAN is typically 20 to 30% too narrow, by our tests."], "caution": "Some of these results are doubtful; see the notes after them.", "values": {"host_band_gap_eV": 4.51, "stable_charges": [1, 0], "transition_levels": [{"charges": "+1/0", "above_valence_band_eV": 4.14, "below_conduction_band_eV": 0.37, "kind": "probably a shallow donor"}], "formation_energy_with_fermi_level_at_valence_band_top_eV": {"+1": -2.13, "0": 2.01}, "formation_energy_with_fermi_level_in_mid_gap_eV": 0.13, "growth_for_these_energies": {"chemical_potentials_from_elements_at_0_K_eV": {"Al": -0.04, "Mg": 0.0}, "in_equilibrium_with": ["elemental K", "elemental Mg", "solid Mg₃Al₂ from OQMD"]}, "unpaired_electrons": {"+1": 0, "0": 1}}, "structure": {"cell": {"a": 4.009, "c": 13.529}, "sites": [["K", "4e", 0, 0, 0.3558], ["Mg", "2a", 0, 0, 0], ["H", "4c", 0, 0.5, 0], ["H", "4e", 0, 0, 0.1479]], "relaxed_in": "r²SCAN", "starting_structure": "a measured one, of the deuterated compound, from the Crystallography Open Database"}, "ground_state": {"method": "r²SCAN", "program": "our DFT code", "energy_above_hull_meV_per_atom": 0, "magnetic_order": "none"}, "notes_on_the_results": {"notes": ["Aligned by the mean electrostatic potential, HSE06's valence-band top lies 0.38 eV below r²SCAN's, and its conduction-band bottom 0.13 eV above r²SCAN's, whose gap is 4.00 eV with the supercell's settings. Unless it is said below, a deep level stays put while those edges move, so its depth changes by that edge's shift.", "At a charge of 0 the electron has a wide orbital made of the band's own states, so that electron's energy is counted from the conduction-band bottom, and moves with it from r²SCAN to HSE06.", "At a charge of +1, it has 6 H at 1.76 to 1.82 Å, where Mg had 6 H at 2.00 Å. At a charge of 0, with one unpaired electron and 33% of the atoms' spin on one Al and two K, it has 6 H at 1.78 to 1.86 Å, where Mg had 6 H at 2.00 Å.", "By these energies the crystal can't form from H₂ at 1000 K and 1 bar (−0.71 eV for H), so the growth that needs the least of that gas is taken, whether or not it is the best.", "The following capture's numbers are only for information, and aren't settled, since a carrier has a wide orbital, which so small a cell confines. At a charge of 0 the defect can capture a hole from the valence-band top, which frees 4.14 eV. The atoms then move, by 0.5 amu^½ Å in mass-weighted distance, and give 0.37 eV to phonons, so the emission peaks at 3.77 eV. Of that relaxation, 0.31 eV is the correction for the cell's size, mostly for the ions' polarisation beyond it. The motion and its forces are only those within the cell. They relax too little within the cell for the phonons' energy to be told from noise, but by a classical estimate the band is 0.32 eV wide at half its height at 300 K. As it came, that energy is 139 meV, for a Huang–Rhys factor of 2.7, which is only for information. The two states' parabolas cross 9.7 eV up, which is the classical barrier to capture without light. Any error in HSE06's gap passes into these energies.", "At a charge of −1 the extra electrons spread widely from each of the search's usual starting structures that settled in PBEsol, whose conduction band lies too low. So four distorted starting structures were relaxed again at a k-point where that band lies 0.39 eV higher. The lowest structure that kept those electrons localised wasn't the best at that charge back at the usual k-point. A DX centre isn't ruled out.", "With the Fermi level at the valence-band top, the formation energy is 6.63 eV at a charge of −1. By these runs that charge is never stable, and in a larger cell the defect may not keep it.", "With the Fermi level less than 2.13 eV above the valence-band top its energy is below zero, so it would form until it had pushed the Fermi level back.", "The level (+1/0) is probably shallow, since nearly all of its depth is the correction for the cell's size. Only the nearest neighbours are listed, so longer bonds may be left out. HSE06 often makes so wide a gap too narrow, by a few tenths of an eV or, in the widest, by over 2 eV, so levels may lie further from one edge or both than is given, and one just inside the true gap may be missed. The edges' error also passes into the formation energies of charged states, and of those with a shallow or localised carrier."], "on_the_method": {"known_error": "Twenty donors' levels were 0.15 eV from measured ones on average, but the seven deeper than 0.1 eV were 0.4 off and the worst 1.4; formation energies were 0.5 eV off for Schottky and Frenkel pairs, nearly all in halides, and a like calculation of neutral oxygen vacancies was 0.8 eV off."}}, "run_times": {"this_property": ["Our DFT code, r²SCAN single point (7 atoms, 100 k-points): 4 s on 4 vCPUs (AMD EPYC).", "Our DFT code, HSE06 single point with band energies (7 atoms, 75 k-points, bands at 5 k-points): 17 s on 16 vCPUs (AMD EPYC).", "Our DFT code, r²SCAN single point with band energies (7 atoms, 147 k-points, bands at 4 k-points): 4 s on 4 vCPUs (AMD EPYC).", "Our DFT code, r²SCAN DFPT Γ-point phonons, permittivity and Born charges with their ground state (7 atoms, 100 k-points, further k-points of its own for the field's response): 17 s on 4 vCPUs (AMD EPYC).", "pydefect, finite-size charge corrections, 13 runs: 2 to 3 s each on 4 vCPUs (AMD EPYC), summing to 31 s.", "Its runs, timed or not, include those on the perfect crystal, and any on an element, but not those behind its hull of competing phases."]}}